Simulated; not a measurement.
{"material": "amorphous Nb₀.₇Zr₀.₃O₂.₀₁N₀.₂₂ on GaN", "family": "amorphous insulators on GaN and silicon carbide", "design": {"channel": "GaN", "host": "Nb", "guest": "Zr", "share": 0.3, "nitrogen": 0.1}, "what": "one periodic stack of amorphous Nb₀.₇Zr₀.₃O₂.₀₁N₀.₂₂ and GaN(0001), with two interfaces", "formula": "Ga120Nb23Zr10H18N129O73", "method": "Quenched from the melt with the learned potential PET-MAD, and partly relaxed in r²SCAN with the channel's inner planes held. The barriers use this stack's line-up, HSE06 edges for the channel, and dielectric-dependent PBE0 edges for the vibrating glass. The channel is two mirrored halves, whose backs are capped with hydrogen and face each other across a gap.", "check_against_measurements": {"summary": "Barriers for holes were compared with 18 photoemission values from three groups, mostly of simple oxides on GaN. A change of insulator within one group's values was 0.63 eV off, against 1.03 eV for predicting no change, but among the metal oxides alone it was hardly better than predicting no change. Barriers for electrons failed the same check (1.6 eV off, no better than no change), and oxynitrides, the interface's own dipole and the other properties are unchecked.", "properties": {"barrier for holes": {"bar": "missed, with an error in a change of 0.63 eV, where 0.5 was allowed and predicting no change gives 1.03", "least_change_taken_as_resolved": "0.65 eV"}}, "failed": {"barrier for electrons": "an error in a change of 1.63 eV, against a bar of 0.50 and 1.60 for predicting no change"}}, "known_limit": "Against 12 measured cases on GaN and SiC, ten of this method's conduction edges were within about 0.8 eV, as often high as low. MgO's was about 3 eV too low, and that of an oxide of Al and Ti 1.5 eV too high. So a change in the barrier for electrons between insulators was no better than predicting none.", "caveats": ["By our own rule, a cell is partly crystallised if its cations' strongest Bragg peak is over half a perfect crystal's. Glassy ones have 0.15 to 0.4 of it, and some lie between.", "The hybrid's gaps of these glasses can miss those of real films by about 2 eV either way. Silica's is 9.9 eV against a measured 8.9 (Afanas'ev and Stesmans, 2000), and MgO's barriers on GaN are 2.3 eV for holes and 0.1 for electrons, against a measured 1.2 and 2.8 (Supardan and colleagues, 2019)."], "quench_ps": 13.8, "partly_crystallised": false, "strongest_bragg_peak_of_the_cations": 0.27, "barriers_ev": {"electrons": 0.59, "holes": 0.562}, "r2scan_gap_at_one_k_point_ev": 1.969, "largest_force_left_ev_angstrom": 0.204, "structure_from_learned_potential": {"lattice_angstrom": [[9.567, 5.524, 0.0], [-9.567, 5.524, 0.0], [0.0, 0.0, 48.012]], "sites_fractional": [["Ga", 0.0016, 0.4992, 0.584], ["Ga", 0.1699, 0.8345, 0.5829], ["Ga", 0.9993, 0.995, 0.5839], ["Ga", 0.1684, 0.3316, 0.5837], ["Ga", 0.3354, 0.6603, 0.585], ["Ga", 0.3371, 0.164, 0.5843], ["Ga", 0.5011, 0.495, 0.586], ["Ga", 0.6672, 0.8318, 0.5837], ["Ga", 0.4994, 0.9941, 0.5832], ["Ga", 0.6678, 0.3312, 0.5832], ["Ga", 0.8329, 0.6647, 0.5825], ["Ga", 0.8313, 0.1655, 0.5871], ["N", 0.1706, 0.6656, 0.5713], ["N", 0.3355, 0.9985, 0.57], ["N", 0.1689, 0.1639, 0.5715], ["N", 0.3357, 0.4951, 0.571], ["N", 0.4988, 0.8279, 0.5703], ["N", 0.5007, 0.3315, 0.5708], ["N", 0.6649, 0.6627, 0.5716], ["N", 0.8335, 0.0003, 0.5714], ["N", 0.6665, 0.1626, 0.5714], ["N", 0.8352, 0.4984, 0.5704], ["N", 0.0009, 0.8313, 0.57], ["N", 0.9999, 0.3316, 0.5718], ["Ga", 0.1677, 0.6665, 0.5305], ["Ga", 0.3338, 0.0001, 0.5298], ["Ga", 0.1673, 0.1663, 0.5305], ["Ga", 0.3341, 0.4996, 0.5305], ["Ga", 0.4995, 0.8323, 0.5301], ["Ga", 0.4998, 0.3334, 0.5304], ["Ga", 0.6657, 0.6658, 0.5305], ["Ga", 0.8333, 0.0006, 0.5307], ["Ga", 0.6671, 0.1659, 0.5306], ["Ga", 0.8338, 0.4997, 0.53], ["Ga", 0.0003, 0.8335, 0.5298], ["Ga", 0.9995, 0.3327, 0.5308], ["N", 0.0, 0.5, 0.517], ["N", 0.1667, 0.8333, 0.517], ["N", 0.0, 0.0, 0.517], ["N", 0.1667, 0.3333, 0.517], ["N", 0.3333, 0.6667, 0.517], ["N", 0.3333, 0.1667, 0.517], ["N", 0.5, 0.5, 0.517], ["N", 0.6667, 0.8333, 0.517], ["N", 0.5, 0.0, 0.517], ["N", 0.6667, 0.3333, 0.517], ["N", 0.8333, 0.6667, 0.517], ["N", 0.8333, 0.1667, 0.517], ["Ga", 0.0, 0.5, 0.4762], ["Ga", 0.1667, 0.8333, 0.4762], ["Ga", 0.0, 0.0, 0.4762], ["Ga", 0.1667, 0.3333, 0.4762], ["Ga", 0.3333, 0.6667, 0.4762], ["Ga", 0.3333, 0.1667, 0.4762], ["Ga", 0.5, 0.5, 0.4762], ["Ga", 0.6667, 0.8333, 0.4762], ["Ga", 0.5, 0.0, 0.4762], ["Ga", 0.6667, 0.3333, 0.4762], ["Ga", 0.8333, 0.6667, 0.4762], ["Ga", 0.8333, 0.1667, 0.4762], ["N", 0.1667, 0.6667, 0.4629], ["N", 0.3333, 1.0, 0.4629], ["N", 0.1667, 0.1667, 0.4629], ["N", 0.3333, 0.5, 0.4629], ["N", 0.5, 0.8333, 0.4629], ["N", 0.5, 0.3333, 0.4629], ["N", 0.6667, 0.6667, 0.4629], ["N", 0.8333, 1.0, 0.4629], ["N", 0.6667, 0.1667, 0.4629], ["N", 0.8333, 0.5, 0.4629], ["N", 0.0, 0.8333, 0.4629], ["N", 1.0, 0.3333, 0.4629], ["Ga", 0.1667, 0.6667, 0.4221], ["Ga", 0.3333, 1.0, 0.4221], ["Ga", 0.1667, 0.1667, 0.4221], ["Ga", 0.3333, 0.5, 0.4221], ["Ga", 0.5, 0.8333, 0.4221], ["Ga", 0.5, 0.3333, 0.4221], ["Ga", 0.6667, 0.6667, 0.4221], ["Ga", 0.8333, 1.0, 0.4221], ["Ga", 0.6667, 0.1667, 0.4221], ["Ga", 0.8333, 0.5, 0.4221], ["Ga", 0.0, 0.8333, 0.4221], ["Ga", 1.0, 0.3333, 0.4221], ["N", 0.0, 0.5, 0.4088], ["N", 0.1667, 0.8333, 0.4088], ["N", 0.0, 0.0, 0.4088], ["N", 0.1667, 0.3333, 0.4088], ["N", 0.3333, 0.6667, 0.4088], ["N", 0.3333, 0.1667, 0.4088], ["N", 0.5, 0.5, 0.4088], ["N", 0.6667, 0.8333, 0.4088], ["N", 0.5, 0.0, 0.4088], ["N", 0.6667, 0.3333, 0.4088], ["N", 0.8333, 0.6667, 0.4088], ["N", 0.8333, 0.1667, 0.4088], ["Ga", 0.0, 0.5, 0.368], ["Ga", 0.1667, 0.8333, 0.368], ["Ga", 0.0, 0.0, 0.368], ["Ga", 0.1667, 0.3333, 0.368], ["Ga", 0.3333, 0.6667, 0.368], ["Ga", 0.3333, 0.1667, 0.368], ["Ga", 0.5, 0.5, 0.368], ["Ga", 0.6667, 0.8333, 0.368], ["Ga", 0.5, 0.0, 0.368], ["Ga", 0.6667, 0.3333, 0.368], ["Ga", 0.8333, 0.6667, 0.368], ["Ga", 0.8333, 0.1667, 0.368], ["N", 0.1667, 0.6667, 0.3547], ["N", 0.3333, 1.0, 0.3547], ["N", 0.1667, 0.1667, 0.3547], ["N", 0.3333, 0.5, 0.3547], ["N", 0.5, 0.8333, 0.3547], ["N", 0.5, 0.3333, 0.3547], ["N", 0.6667, 0.6667, 0.3547], ["N", 0.8333, 1.0, 0.3547], ["N", 0.6667, 0.1667, 0.3547], ["N", 0.8333, 0.5, 0.3547], ["N", 0.0, 0.8333, 0.3547], ["N", 1.0, 0.3333, 0.3547], ["H", 0.3333, 1.0, 0.3334], ["H", 0.1667, 0.1667, 0.3334], ["H", 0.3333, 0.5, 0.3334], ["H", 0.5, 0.8333, 0.3334], ["H", 0.6667, 0.6667, 0.3334], ["H", 0.6667, 0.1667, 0.3334], ["H", 0.8333, 0.5, 0.3334], ["H", 0.0, 0.8333, 0.3334], ["H", 1.0, 0.3333, 0.3334], ["Ga", 0.0005, 0.5228, 0.9995], ["Ga", 0.1721, 0.8415, 0.0031], ["Ga", 0.9993, 0.9997, 0.9989], ["Ga", 0.1635, 0.3372, 0.0053], ["Ga", 0.3332, 0.6775, 0.9987], ["Ga", 0.3375, 0.1781, 0.9995], ["Ga", 0.503, 0.5079, 0.9987], ["Ga", 0.6685, 0.8402, 0.9984], ["Ga", 0.5041, 0.0078, 0.0006], ["Ga", 0.6669, 0.3368, 0.9995], ["Ga", 0.8261, 0.6677, 0.0027], ["Ga", 0.842, 0.1707, 0.0008], ["N", 0.1709, 0.6741, 0.0149], ["N", 0.339, 0.0128, 0.0139], ["N", 0.1649, 0.1698, 0.0127], ["N", 0.3335, 0.5066, 0.011], ["N", 0.5018, 0.8389, 0.0129], ["N", 0.5036, 0.3426, 0.0138], ["N", 0.6613, 0.6725, 0.0141], ["N", 0.8352, 0.001, 0.0144], ["N", 0.6738, 0.1726, 0.0123], ["N", 0.8279, 0.5011, 0.0143], ["N", 1.0, 0.835, 0.0141], ["N", 0.002, 0.3499, 0.0124], ["Ga", 0.1673, 0.667, 0.0547], ["Ga", 0.3347, 0.0022, 0.0544], ["Ga", 0.1662, 0.165, 0.0542], ["Ga", 0.3355, 0.5027, 0.0539], ["Ga", 0.501, 0.8341, 0.0536], ["Ga", 0.5011, 0.335, 0.0539], ["Ga", 0.6656, 0.6677, 0.0542], ["Ga", 0.8332, 0.9988, 0.0541], ["Ga", 0.6676, 0.1676, 0.0537], ["Ga", 0.8323, 0.4995, 0.0544], ["Ga", 0.9998, 0.8337, 0.0544], ["Ga", 0.9988, 0.3357, 0.0543], ["N", 0.0, 0.5, 0.0674], ["N", 0.1667, 0.8333, 0.0674], ["N", 0.0, 0.0, 0.0674], ["N", 0.1667, 0.3333, 0.0674], ["N", 0.3333, 0.6667, 0.0674], ["N", 0.3333, 0.1667, 0.0674], ["N", 0.5, 0.5, 0.0674], ["N", 0.6667, 0.8333, 0.0674], ["N", 0.5, 0.0, 0.0674], ["N", 0.6667, 0.3333, 0.0674], ["N", 0.8333, 0.6667, 0.0674], ["N", 0.8333, 0.1667, 0.0674], ["Ga", 0.0, 0.5, 0.1082], ["Ga", 0.1667, 0.8333, 0.1082], ["Ga", 0.0, 0.0, 0.1082], ["Ga", 0.1667, 0.3333, 0.1082], ["Ga", 0.3333, 0.6667, 0.1082], ["Ga", 0.3333, 0.1667, 0.1082], ["Ga", 0.5, 0.5, 0.1082], ["Ga", 0.6667, 0.8333, 0.1082], ["Ga", 0.5, 0.0, 0.1082], ["Ga", 0.6667, 0.3333, 0.1082], ["Ga", 0.8333, 0.6667, 0.1082], ["Ga", 0.8333, 0.1667, 0.1082], ["N", 0.1667, 0.6667, 0.1215], ["N", 0.3333, 1.0, 0.1215], ["N", 0.1667, 0.1667, 0.1215], ["N", 0.3333, 0.5, 0.1215], ["N", 0.5, 0.8333, 0.1215], ["N", 0.5, 0.3333, 0.1215], ["N", 0.6667, 0.6667, 0.1215], ["N", 0.8333, 1.0, 0.1215], ["N", 0.6667, 0.1667, 0.1215], ["N", 0.8333, 0.5, 0.1215], ["N", 0.0, 0.8333, 0.1215], ["N", 1.0, 0.3333, 0.1215], ["Ga", 0.1667, 0.6667, 0.1623], ["Ga", 0.3333, 1.0, 0.1623], ["Ga", 0.1667, 0.1667, 0.1623], ["Ga", 0.3333, 0.5, 0.1623], ["Ga", 0.5, 0.8333, 0.1623], ["Ga", 0.5, 0.3333, 0.1623], ["Ga", 0.6667, 0.6667, 0.1623], ["Ga", 0.8333, 1.0, 0.1623], ["Ga", 0.6667, 0.1667, 0.1623], ["Ga", 0.8333, 0.5, 0.1623], ["Ga", 0.0, 0.8333, 0.1623], ["Ga", 1.0, 0.3333, 0.1623], ["N", 0.0, 0.5, 0.1756], ["N", 0.1667, 0.8333, 0.1756], ["N", 0.0, 0.0, 0.1756], ["N", 0.1667, 0.3333, 0.1756], ["N", 0.3333, 0.6667, 0.1756], ["N", 0.3333, 0.1667, 0.1756], ["N", 0.5, 0.5, 0.1756], ["N", 0.6667, 0.8333, 0.1756], ["N", 0.5, 0.0, 0.1756], ["N", 0.6667, 0.3333, 0.1756], ["N", 0.8333, 0.6667, 0.1756], ["N", 0.8333, 0.1667, 0.1756], ["Ga", 0.0, 0.5, 0.2164], ["Ga", 0.1667, 0.8333, 0.2164], ["Ga", 0.0, 0.0, 0.2164], ["Ga", 0.1667, 0.3333, 0.2164], ["Ga", 0.3333, 0.6667, 0.2164], ["Ga", 0.3333, 0.1667, 0.2164], ["Ga", 0.5, 0.5, 0.2164], ["Ga", 0.6667, 0.8333, 0.2164], ["Ga", 0.5, 0.0, 0.2164], ["Ga", 0.6667, 0.3333, 0.2164], ["Ga", 0.8333, 0.6667, 0.2164], ["Ga", 0.8333, 0.1667, 0.2164], ["N", 0.1667, 0.6667, 0.2297], ["N", 0.3333, 1.0, 0.2297], ["N", 0.1667, 0.1667, 0.2297], ["N", 0.3333, 0.5, 0.2297], ["N", 0.5, 0.8333, 0.2297], ["N", 0.5, 0.3333, 0.2297], ["N", 0.6667, 0.6667, 0.2297], ["N", 0.8333, 1.0, 0.2297], ["N", 0.6667, 0.1667, 0.2297], ["N", 0.8333, 0.5, 0.2297], ["N", 0.0, 0.8333, 0.2297], ["N", 1.0, 0.3333, 0.2297], ["H", 0.3333, 1.0, 0.251], ["H", 0.1667, 0.1667, 0.251], ["H", 0.3333, 0.5, 0.251], ["H", 0.5, 0.8333, 0.251], ["H", 0.6667, 0.6667, 0.251], ["H", 0.6667, 0.1667, 0.251], ["H", 0.8333, 0.5, 0.251], ["H", 0.0, 0.8333, 0.251], ["H", 1.0, 0.3333, 0.251], ["O", 0.8448, 0.8362, 0.9202], ["O", 0.4952, 0.6094, 0.8017], ["O", 0.1795, 0.4669, 0.6809], ["O", 0.6798, 0.5371, 0.9173], ["O", 0.2466, 0.1289, 0.8605], ["Nb", 0.1358, 0.9267, 0.764], ["O", 0.2264, 0.8063, 0.7631], ["O", 0.8519, 0.6783, 0.6211], ["N", 0.653, 0.3542, 0.7721], ["O", 0.9992, 0.9666, 0.9607], ["O", 0.171, 0.3275, 0.6232], ["O", 0.642, 0.8271, 0.6216], ["O", 0.2665, 0.9596, 0.918], ["Nb", 0.1272, 0.5976, 0.7684], ["N", 0.6347, 0.6086, 0.7529], ["Nb", 0.7449, 0.1665, 0.8844], ["Nb", 0.4547, 0.5857, 0.76], ["O", 0.4902, 0.464, 0.625], ["O", 0.9839, 0.692, 0.9144], ["O", 0.8935, 0.1458, 0.6807], ["O", 0.7677, 0.8806, 0.8224], ["N", 0.6429, 0.9703, 0.8618], ["O", 0.0079, 0.6892, 0.6771], ["Nb", 0.3244, 0.5875, 0.8216], ["O", 0.3945, 0.6109, 0.7253], ["Zr", 0.3683, 0.0879, 0.8878], ["Zr", 0.1844, 0.7844, 0.8403], ["O", 0.8079, 0.686, 0.9647], ["O", 0.3612, 0.1429, 0.6223], ["Nb", 0.7646, 0.5673, 0.767], ["O", 0.0257, 0.1015, 0.8271], ["O", 0.334, 0.817, 0.6647], ["N", 0.1097, 0.5911, 0.7239], ["O", 0.7381, 0.6396, 0.8602], ["O", 0.9478, 0.2117, 0.7899], ["Nb", 0.6658, 0.6956, 0.9311], ["O", 0.5687, 0.7211, 0.9028], ["O", 0.1656, 0.2603, 0.7251], ["O", 0.8234, 0.5402, 0.7286], ["N", 0.8402, 0.1786, 0.6267], ["O", 0.9961, 0.9993, 0.622], ["O", 0.9379, 0.4775, 0.7756], ["Nb", 0.673, 0.6907, 0.8299], ["Nb", 0.4554, 0.2599, 0.7688], ["O", 0.1363, 0.2165, 0.6758], ["O", 0.1602, 0.9266, 0.8128], ["Nb", 0.8408, 0.089, 0.8242], ["O", 0.3385, 0.9436, 0.8591], ["O", 0.3816, 0.0576, 0.7697], ["O", 0.1577, 0.9921, 0.7287], ["N", 0.6821, 0.8562, 0.9586], ["O", 0.3642, 0.2437, 0.9635], ["O", 0.354, 0.6347, 0.6227], ["Nb", 0.4549, 0.9335, 0.7539], ["O", 0.1931, 0.662, 0.8084], ["Zr", 0.2736, 0.1786, 0.7017], ["Zr", 0.3035, 0.6803, 0.6983], ["Zr", 0.3336, 0.4654, 0.6496], ["O", 0.374, 0.2372, 0.8072], ["Zr", 0.7368, 0.1776, 0.661], ["O", 0.1402, 0.1032, 0.7771], ["O", 0.889, 0.3599, 0.6885], ["O", 0.4057, 0.3481, 0.673], ["O", 0.49, 0.012, 0.962], ["O", 0.8825, 0.2117, 0.8525], ["O", 0.9615, 0.7666, 0.7658], ["O", 0.449, 0.6597, 0.671], ["O", 0.5218, 0.5307, 0.959], ["Nb", 0.0039, 0.6853, 0.6377], ["Nb", 0.5203, 0.3621, 0.9412], ["O", 0.8129, 0.3758, 0.8849], ["Zr", 0.1278, 0.2812, 0.7662], ["Nb", 0.9907, 0.7634, 0.9486], ["Nb", 0.5694, 0.3553, 0.6514], ["O", 0.6729, 0.3442, 0.621], ["O", 0.3169, 0.7134, 0.9618], ["Nb", 0.1987, 0.1097, 0.8237], ["O", 0.4219, 0.8422, 0.9086], ["N", 0.227, 0.5026, 0.7753], ["Nb", 0.0403, 0.2984, 0.7009], ["O", 0.9931, 0.6112, 0.967], ["O", 0.5043, 0.6635, 0.8493], ["O", 0.4422, 0.2816, 0.9081], ["O", 0.6497, 0.3335, 0.9609], ["O", 0.9635, 0.2826, 0.7388], ["N", 0.1663, 0.847, 0.6233], ["O", 0.4257, 0.2414, 0.7293], ["Zr", 0.8456, 0.566, 0.8845], ["O", 0.3653, 0.3814, 0.7647], ["O", 0.4029, 0.871, 0.7187], ["Zr", 0.7915, 0.2483, 0.7715], ["Nb", 0.498, 0.809, 0.8752], ["O", 0.2541, 0.0256, 0.6753], ["Nb", 0.8473, 0.005, 0.9421], ["Zr", 0.0034, 0.1516, 0.6419], ["O", 0.0104, 0.5358, 0.6226], ["Nb", 0.9437, 0.5411, 0.7035], ["O", 0.1833, 0.8671, 0.9647], ["O", 0.4737, 0.7907, 0.7691], ["O", 0.6377, 0.0898, 0.7493], ["O", 0.4736, 0.9562, 0.6218], ["O", 0.7101, 0.1268, 0.8048], ["O", 0.3126, 0.7005, 0.8537], ["Nb", 0.328, 0.9862, 0.6448], ["O", 0.543, 0.1745, 0.664], ["O", 0.9118, 0.1593, 0.9668], ["N", 0.8105, 0.0993, 0.912], ["O", 0.716, 0.4672, 0.6718], ["Nb", 0.3492, 0.8742, 0.9415], ["O", 0.6278, 0.9718, 0.6683], ["O", 0.5665, 0.1341, 0.8932], ["Nb", 0.5086, 0.8201, 0.6458], ["O", 0.0091, 0.672, 0.859], ["O", 0.2316, 0.4153, 0.8314], ["O", 0.7472, 0.6107, 0.8049]]}, "structure_after_r2scan": {"lattice_angstrom": [[9.567, 5.524, 0.0], [-9.567, 5.524, 0.0], [0.0, 0.0, 48.012]], "sites_fractional": [["Ga", 0.999, 0.4966, 0.5835], ["Ga", 0.1642, 0.8287, 0.5842], ["Ga", 0.9997, 0.9946, 0.5837], ["Ga", 0.1702, 0.3321, 0.5832], ["Ga", 0.3356, 0.6594, 0.5856], ["Ga", 0.3355, 0.1592, 0.5846], ["Ga", 0.5006, 0.4933, 0.5863], ["Ga", 0.6668, 0.8305, 0.5834], ["Ga", 0.4968, 0.9915, 0.5837], ["Ga", 0.6659, 0.3305, 0.5819], ["Ga", 0.8317, 0.6643, 0.582], ["Ga", 0.8327, 0.1642, 0.5883], ["N", 0.1693, 0.6628, 0.5718], ["N", 0.3315, 0.9925, 0.5703], ["N", 0.1695, 0.1632, 0.5713], ["N", 0.337, 0.4958, 0.5709], ["N", 0.4983, 0.8272, 0.5704], ["N", 0.4973, 0.3283, 0.5707], ["N", 0.6631, 0.6611, 0.5712], ["N", 0.8337, 0.9995, 0.5715], ["N", 0.6662, 0.1608, 0.5721], ["N", 0.834, 0.4978, 0.5698], ["N", 0.0001, 0.8305, 0.5699], ["N", 0.9996, 0.3297, 0.5719], ["Ga", 0.1678, 0.6666, 0.5308], ["Ga", 0.3331, 0.9991, 0.5301], ["Ga", 0.1675, 0.1662, 0.5306], ["Ga", 0.3344, 0.5, 0.5305], ["Ga", 0.4992, 0.8323, 0.5303], ["Ga", 0.4989, 0.3331, 0.5303], ["Ga", 0.6653, 0.6655, 0.5304], ["Ga", 0.8334, 0.0007, 0.5309], ["Ga", 0.6671, 0.1653, 0.5309], ["Ga", 0.8338, 0.5, 0.5297], ["Ga", 0.0006, 0.8336, 0.5298], ["Ga", 0.9993, 0.3323, 0.5308], ["N", 0.0, 0.5, 0.517], ["N", 0.1667, 0.8333, 0.517], ["N", 0.0, 0.0, 0.517], ["N", 0.1667, 0.3333, 0.517], ["N", 0.3333, 0.6667, 0.517], ["N", 0.3333, 0.1667, 0.517], ["N", 0.5, 0.5, 0.517], ["N", 0.6667, 0.8333, 0.517], ["N", 0.5, 0.0, 0.517], ["N", 0.6667, 0.3333, 0.517], ["N", 0.8333, 0.6667, 0.517], ["N", 0.8333, 0.1667, 0.517], ["Ga", 0.0, 0.5, 0.4762], ["Ga", 0.1667, 0.8333, 0.4762], ["Ga", 0.0, 0.0, 0.4762], ["Ga", 0.1667, 0.3333, 0.4762], ["Ga", 0.3333, 0.6667, 0.4762], ["Ga", 0.3333, 0.1667, 0.4762], ["Ga", 0.5, 0.5, 0.4762], ["Ga", 0.6667, 0.8333, 0.4762], ["Ga", 0.5, 0.0, 0.4762], ["Ga", 0.6667, 0.3333, 0.4762], ["Ga", 0.8333, 0.6667, 0.4762], ["Ga", 0.8333, 0.1667, 0.4762], ["N", 0.1667, 0.6667, 0.4629], ["N", 0.3333, 1.0, 0.4629], ["N", 0.1667, 0.1667, 0.4629], ["N", 0.3333, 0.5, 0.4629], ["N", 0.5, 0.8333, 0.4629], ["N", 0.5, 0.3333, 0.4629], ["N", 0.6667, 0.6667, 0.4629], ["N", 0.8333, 1.0, 0.4629], ["N", 0.6667, 0.1667, 0.4629], ["N", 0.8333, 0.5, 0.4629], ["N", 0.0, 0.8333, 0.4629], ["N", 1.0, 0.3333, 0.4629], ["Ga", 0.1667, 0.6667, 0.4221], ["Ga", 0.3333, 1.0, 0.4221], ["Ga", 0.1667, 0.1667, 0.4221], ["Ga", 0.3333, 0.5, 0.4221], ["Ga", 0.5, 0.8333, 0.4221], ["Ga", 0.5, 0.3333, 0.4221], ["Ga", 0.6667, 0.6667, 0.4221], ["Ga", 0.8333, 1.0, 0.4221], ["Ga", 0.6667, 0.1667, 0.4221], ["Ga", 0.8333, 0.5, 0.4221], ["Ga", 0.0, 0.8333, 0.4221], ["Ga", 1.0, 0.3333, 0.4221], ["N", 0.0, 0.5, 0.4088], ["N", 0.1667, 0.8333, 0.4088], ["N", 0.0, 0.0, 0.4088], ["N", 0.1667, 0.3333, 0.4088], ["N", 0.3333, 0.6667, 0.4088], ["N", 0.3333, 0.1667, 0.4088], ["N", 0.5, 0.5, 0.4088], ["N", 0.6667, 0.8333, 0.4088], ["N", 0.5, 0.0, 0.4088], ["N", 0.6667, 0.3333, 0.4088], ["N", 0.8333, 0.6667, 0.4088], ["N", 0.8333, 0.1667, 0.4088], ["Ga", 0.0, 0.5, 0.368], ["Ga", 0.1667, 0.8333, 0.368], ["Ga", 0.0, 0.0, 0.368], ["Ga", 0.1667, 0.3333, 0.368], ["Ga", 0.3333, 0.6667, 0.368], ["Ga", 0.3333, 0.1667, 0.368], ["Ga", 0.5, 0.5, 0.368], ["Ga", 0.6667, 0.8333, 0.368], ["Ga", 0.5, 0.0, 0.368], ["Ga", 0.6667, 0.3333, 0.368], ["Ga", 0.8333, 0.6667, 0.368], ["Ga", 0.8333, 0.1667, 0.368], ["N", 0.1667, 0.6667, 0.3547], ["N", 0.3333, 1.0, 0.3547], ["N", 0.1667, 0.1667, 0.3547], ["N", 0.3333, 0.5, 0.3547], ["N", 0.5, 0.8333, 0.3547], ["N", 0.5, 0.3333, 0.3547], ["N", 0.6667, 0.6667, 0.3547], ["N", 0.8333, 1.0, 0.3547], ["N", 0.6667, 0.1667, 0.3547], ["N", 0.8333, 0.5, 0.3547], ["N", 0.0, 0.8333, 0.3547], ["N", 1.0, 0.3333, 0.3547], ["H", 0.3333, 1.0, 0.3334], ["H", 0.1667, 0.1667, 0.3334], ["H", 0.3333, 0.5, 0.3334], ["H", 0.5, 0.8333, 0.3334], ["H", 0.6667, 0.6667, 0.3334], ["H", 0.6667, 0.1667, 0.3334], ["H", 0.8333, 0.5, 0.3334], ["H", 0.0, 0.8333, 0.3334], ["H", 1.0, 0.3333, 0.3334], ["Ga", 0.0005, 0.5203, 0.9993], ["Ga", 0.172, 0.8408, 0.0033], ["Ga", 0.9991, 0.9982, 0.9983], ["Ga", 0.1617, 0.3339, 0.004], ["Ga", 0.3322, 0.6744, 0.9992], ["Ga", 0.3381, 0.178, 0.9992], ["Ga", 0.502, 0.5062, 0.998], ["Ga", 0.6679, 0.8387, 0.9979], ["Ga", 0.5035, 0.0061, 0.0009], ["Ga", 0.6674, 0.336, 0.9993], ["Ga", 0.825, 0.6668, 0.0023], ["Ga", 0.8434, 0.1681, 0.0002], ["N", 0.17, 0.6727, 0.015], ["N", 0.3389, 0.0125, 0.0139], ["N", 0.1647, 0.1679, 0.0126], ["N", 0.3322, 0.5033, 0.0111], ["N", 0.5014, 0.8373, 0.013], ["N", 0.5044, 0.3424, 0.0137], ["N", 0.6602, 0.6708, 0.0137], ["N", 0.8343, 0.998, 0.0144], ["N", 0.6748, 0.1715, 0.0121], ["N", 0.8284, 0.501, 0.014], ["N", 0.9992, 0.8332, 0.0141], ["N", 0.0015, 0.3478, 0.0124], ["Ga", 0.167, 0.6669, 0.0546], ["Ga", 0.3346, 0.0023, 0.0543], ["Ga", 0.1661, 0.1649, 0.054], ["Ga", 0.335, 0.5019, 0.0536], ["Ga", 0.5011, 0.8339, 0.0536], ["Ga", 0.5011, 0.335, 0.0538], ["Ga", 0.6653, 0.6676, 0.0539], ["Ga", 0.8329, 0.9983, 0.054], ["Ga", 0.668, 0.1677, 0.0535], ["Ga", 0.8323, 0.4997, 0.0542], ["Ga", 0.9995, 0.8334, 0.0543], ["Ga", 0.999, 0.3356, 0.054], ["N", 0.0, 0.5, 0.0674], ["N", 0.1667, 0.8333, 0.0674], ["N", 0.0, 0.0, 0.0674], ["N", 0.1667, 0.3333, 0.0674], ["N", 0.3333, 0.6667, 0.0674], ["N", 0.3333, 0.1667, 0.0674], ["N", 0.5, 0.5, 0.0674], ["N", 0.6667, 0.8333, 0.0674], ["N", 0.5, 0.0, 0.0674], ["N", 0.6667, 0.3333, 0.0674], ["N", 0.8333, 0.6667, 0.0674], ["N", 0.8333, 0.1667, 0.0674], ["Ga", 0.0, 0.5, 0.1082], ["Ga", 0.1667, 0.8333, 0.1082], ["Ga", 0.0, 0.0, 0.1082], ["Ga", 0.1667, 0.3333, 0.1082], ["Ga", 0.3333, 0.6667, 0.1082], ["Ga", 0.3333, 0.1667, 0.1082], ["Ga", 0.5, 0.5, 0.1082], ["Ga", 0.6667, 0.8333, 0.1082], ["Ga", 0.5, 0.0, 0.1082], ["Ga", 0.6667, 0.3333, 0.1082], ["Ga", 0.8333, 0.6667, 0.1082], ["Ga", 0.8333, 0.1667, 0.1082], ["N", 0.1667, 0.6667, 0.1215], ["N", 0.3333, 1.0, 0.1215], ["N", 0.1667, 0.1667, 0.1215], ["N", 0.3333, 0.5, 0.1215], ["N", 0.5, 0.8333, 0.1215], ["N", 0.5, 0.3333, 0.1215], ["N", 0.6667, 0.6667, 0.1215], ["N", 0.8333, 1.0, 0.1215], ["N", 0.6667, 0.1667, 0.1215], ["N", 0.8333, 0.5, 0.1215], ["N", 0.0, 0.8333, 0.1215], ["N", 1.0, 0.3333, 0.1215], ["Ga", 0.1667, 0.6667, 0.1623], ["Ga", 0.3333, 1.0, 0.1623], ["Ga", 0.1667, 0.1667, 0.1623], ["Ga", 0.3333, 0.5, 0.1623], ["Ga", 0.5, 0.8333, 0.1623], ["Ga", 0.5, 0.3333, 0.1623], ["Ga", 0.6667, 0.6667, 0.1623], ["Ga", 0.8333, 1.0, 0.1623], ["Ga", 0.6667, 0.1667, 0.1623], ["Ga", 0.8333, 0.5, 0.1623], ["Ga", 0.0, 0.8333, 0.1623], ["Ga", 1.0, 0.3333, 0.1623], ["N", 0.0, 0.5, 0.1756], ["N", 0.1667, 0.8333, 0.1756], ["N", 0.0, 0.0, 0.1756], ["N", 0.1667, 0.3333, 0.1756], ["N", 0.3333, 0.6667, 0.1756], ["N", 0.3333, 0.1667, 0.1756], ["N", 0.5, 0.5, 0.1756], ["N", 0.6667, 0.8333, 0.1756], ["N", 0.5, 0.0, 0.1756], ["N", 0.6667, 0.3333, 0.1756], ["N", 0.8333, 0.6667, 0.1756], ["N", 0.8333, 0.1667, 0.1756], ["Ga", 0.0, 0.5, 0.2164], ["Ga", 0.1667, 0.8333, 0.2164], ["Ga", 0.0, 0.0, 0.2164], ["Ga", 0.1667, 0.3333, 0.2164], ["Ga", 0.3333, 0.6667, 0.2164], ["Ga", 0.3333, 0.1667, 0.2164], ["Ga", 0.5, 0.5, 0.2164], ["Ga", 0.6667, 0.8333, 0.2164], ["Ga", 0.5, 0.0, 0.2164], ["Ga", 0.6667, 0.3333, 0.2164], ["Ga", 0.8333, 0.6667, 0.2164], ["Ga", 0.8333, 0.1667, 0.2164], ["N", 0.1667, 0.6667, 0.2297], ["N", 0.3333, 1.0, 0.2297], ["N", 0.1667, 0.1667, 0.2297], ["N", 0.3333, 0.5, 0.2297], ["N", 0.5, 0.8333, 0.2297], ["N", 0.5, 0.3333, 0.2297], ["N", 0.6667, 0.6667, 0.2297], ["N", 0.8333, 1.0, 0.2297], ["N", 0.6667, 0.1667, 0.2297], ["N", 0.8333, 0.5, 0.2297], ["N", 0.0, 0.8333, 0.2297], ["N", 1.0, 0.3333, 0.2297], ["H", 0.3333, 1.0, 0.251], ["H", 0.1667, 0.1667, 0.251], ["H", 0.3333, 0.5, 0.251], ["H", 0.5, 0.8333, 0.251], ["H", 0.6667, 0.6667, 0.251], ["H", 0.6667, 0.1667, 0.251], ["H", 0.8333, 0.5, 0.251], ["H", 0.0, 0.8333, 0.251], ["H", 1.0, 0.3333, 0.251], ["O", 0.8375, 0.8375, 0.9184], ["O", 0.5041, 0.5977, 0.802], ["O", 0.1862, 0.4752, 0.6818], ["O", 0.6715, 0.5331, 0.9163], ["O", 0.2617, 0.1005, 0.859], ["Nb", 0.1552, 0.9276, 0.7637], ["O", 0.2473, 0.8096, 0.7631], ["O", 0.8414, 0.6803, 0.6203], ["N", 0.6698, 0.3591, 0.7729], ["O", 0.9995, 0.9554, 0.9607], ["O", 0.1813, 0.3332, 0.6223], ["O", 0.6451, 0.8292, 0.6213], ["O", 0.2633, 0.9437, 0.9177], ["Nb", 0.14, 0.5998, 0.769], ["N", 0.6436, 0.6049, 0.7526], ["Nb", 0.7531, 0.1652, 0.8851], ["Nb", 0.466, 0.5836, 0.7603], ["O", 0.4951, 0.4672, 0.6253], ["O", 0.976, 0.6861, 0.9135], ["O", 0.922, 0.1448, 0.6816], ["O", 0.7832, 0.8907, 0.8229], ["N", 0.6524, 0.9808, 0.8625], ["O", 0.0458, 0.6908, 0.6775], ["Nb", 0.3301, 0.5841, 0.8218], ["O", 0.4025, 0.6113, 0.7261], ["Zr", 0.3787, 0.0796, 0.8898], ["Zr", 0.1906, 0.7767, 0.8419], ["O", 0.8092, 0.6791, 0.9641], ["O", 0.3535, 0.1224, 0.6218], ["Nb", 0.7796, 0.5702, 0.7668], ["O", 0.0465, 0.1063, 0.8278], ["O", 0.3433, 0.8192, 0.6655], ["N", 0.1227, 0.5926, 0.7254], ["O", 0.7278, 0.632, 0.8589], ["O", 0.9643, 0.2139, 0.7906], ["Nb", 0.6579, 0.6961, 0.929], ["O", 0.5599, 0.7173, 0.9013], ["O", 0.1761, 0.2526, 0.7245], ["O", 0.8385, 0.5481, 0.7277], ["N", 0.8513, 0.1796, 0.6281], ["O", 0.0082, 0.0061, 0.6218], ["O", 0.9495, 0.4822, 0.7759], ["Nb", 0.6795, 0.6988, 0.8286], ["Nb", 0.4717, 0.265, 0.7686], ["O", 0.1785, 0.2502, 0.6732], ["O", 0.1806, 0.9238, 0.812], ["Nb", 0.8618, 0.098, 0.8255], ["O", 0.3682, 0.921, 0.8626], ["O", 0.3996, 0.0632, 0.7691], ["O", 0.1819, 0.9993, 0.7288], ["N", 0.6824, 0.8547, 0.958], ["O", 0.3645, 0.2449, 0.9635], ["O", 0.3572, 0.6377, 0.6232], ["Nb", 0.4731, 0.9346, 0.7551], ["O", 0.2019, 0.6657, 0.8088], ["Zr", 0.2981, 0.186, 0.7013], ["Zr", 0.3143, 0.6852, 0.6993], ["Zr", 0.3409, 0.4574, 0.6513], ["O", 0.3876, 0.239, 0.8068], ["Zr", 0.7544, 0.1702, 0.6644], ["O", 0.1528, 0.0999, 0.7775], ["O", 0.9017, 0.3552, 0.691], ["O", 0.4432, 0.366, 0.6742], ["O", 0.4881, 0.009, 0.9628], ["O", 0.9023, 0.2136, 0.8548], ["O", 0.9816, 0.7668, 0.7646], ["O", 0.4546, 0.6573, 0.6712], ["O", 0.52, 0.5296, 0.9585], ["Nb", 0.9711, 0.6563, 0.6398], ["Nb", 0.5213, 0.3625, 0.9408], ["O", 0.8116, 0.3753, 0.8832], ["Zr", 0.1417, 0.2792, 0.7664], ["Nb", 0.9903, 0.7515, 0.9486], ["Nb", 0.61, 0.3861, 0.6527], ["O", 0.6681, 0.3538, 0.6193], ["O", 0.3169, 0.7032, 0.9621], ["Nb", 0.2137, 0.1052, 0.8226], ["O", 0.4355, 0.8457, 0.9112], ["N", 0.2375, 0.5028, 0.7762], ["Nb", 0.0598, 0.3049, 0.7016], ["O", 0.994, 0.5982, 0.9655], ["O", 0.5153, 0.6993, 0.8453], ["O", 0.4368, 0.2692, 0.9086], ["O", 0.649, 0.3339, 0.9608], ["O", 0.9853, 0.2881, 0.7397], ["N", 0.1451, 0.8231, 0.6245], ["O", 0.4488, 0.2501, 0.7287], ["Zr", 0.8401, 0.5619, 0.8832], ["O", 0.371, 0.3774, 0.7642], ["O", 0.4267, 0.8758, 0.7196], ["Zr", 0.8083, 0.253, 0.7729], ["Nb", 0.4897, 0.8249, 0.8735], ["O", 0.2739, 0.033, 0.6753], ["Nb", 0.853, 0.0004, 0.9419], ["Zr", 0.022, 0.16, 0.6417], ["O", 0.9901, 0.5216, 0.622], ["Nb", 0.9607, 0.5437, 0.7037], ["O", 0.1819, 0.8575, 0.9651], ["O", 0.488, 0.7889, 0.7702], ["O", 0.6565, 0.0913, 0.7512], ["O", 0.4671, 0.9497, 0.622], ["O", 0.7316, 0.1411, 0.807], ["O", 0.2942, 0.6724, 0.8554], ["Nb", 0.309, 0.9607, 0.6434], ["O", 0.6017, 0.2267, 0.6683], ["O", 0.9273, 0.1539, 0.9681], ["N", 0.8195, 0.1033, 0.9137], ["O", 0.786, 0.5192, 0.6658], ["Nb", 0.3507, 0.866, 0.9426], ["O", 0.6325, 0.9667, 0.6688], ["O", 0.5765, 0.1342, 0.8961], ["Nb", 0.5098, 0.8146, 0.6456], ["O", 0.0078, 0.6712, 0.8581], ["O", 0.2478, 0.4129, 0.8319], ["O", 0.7663, 0.6302, 0.8033]]}, "definitions": "The barrier for holes is the channel's valence edge less the insulator's, and that for electrons is the insulator's conduction edge less the channel's. By our own rule, the glass's valence edge passes over one filled level for every 20 anions, which in oxides usually puts it 0.2 to 0.7 eV under the highest, and with nitrogen can put it further. Its conduction edge passes over up to as many empty levels that are spread over fewer than ten atoms.", "run_times": ["r²SCAN and HSE06 on the channel's crystal (4 atoms): 11 s on 16 vCPUs (Intel Xeon).", "melt, quench and vibrations of the glass with PET-MAD, 6 runs (97 atoms): 1,250 to 1,860 s each on 4 vCPUs (AMD EPYC, Intel Xeon).", "r²SCAN relaxation of the glass in the DFT code, 6 runs (97 atoms): 239 to 805 s each on 16 vCPUs (AMD EPYC, Intel Xeon).", "levels of the glass in the DFT code, once with HSE06 and twice with dielectric-dependent PBE0, 6 runs (97 atoms): 203 to 1,897 s each on 16 vCPUs (AMD EPYC, Intel Xeon).", "melt and quench of the insulator on the channel with PET-MAD, 10 runs (283 atoms): 736 to 1,772 s each on 16 vCPUs (AMD EPYC, Intel Xeon).", "r²SCAN relaxation of the stack in the DFT code, 10 runs (373 atoms): 384 to 785 s each on 16 vCPUs (AMD EPYC, Intel Xeon)."]}